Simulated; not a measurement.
{"formula": "CaIn2P2", "space_group": "P6_3/mmc", "property": "point defect", "of": {"defect": "P vacancy"}, "method": {"name": "DD-RSH-CAM supercell at one k-point, with the atoms held where r²SCAN left them after a search in PBEsol, and corrected for its size", "program": "VASP 6.6.1, with our DFT code for the band gap and the permittivities, our DFT code for the step to the valence-band top, and pydefect 0.10.1 for the correction", "known_error": "This sort of defect wasn't checked systematically, but donors' levels deeper than 0.1 eV were 0.4 eV from measured ones on average, and anion vacancies' 0.2 eV. Any check of this hybrid's levels against measurement, here or in the notes, used r²SCAN's step from the supercell's highest filled level to the valence-band top. None was repeated with the hybrid's own step, which is used here. That step is calculated in our DFT code, and is taken to be the same in VASP."}, "notes": ["Charges from +3 to −3 were calculated, in a supercell of 70 atoms whose images lie 10.7 Å apart. There, at one mean-value k-point, away from Γ, VASP relaxed 22 defect structures with PBEsol, and then, with r²SCAN, the best at each charge that the defect held. A relaxation stops, often at its first step in the second functional, once it is predicted to gain under 4 meV more in the first or 8 meV in the second, and that gain is counted. One that runs out of steps may have up to 50 meV left. The size correction (after Kumagai and Oba) uses a static permittivity of 15.9 to 19.5 by axis."], "caution": "Some of these results are doubtful; see the notes after them.", "structure": {"cell": {"a": 4.048, "c": 17.479}, "sites": [["Ca", "2a", 0, 0, 0], ["In", "4f", "1/3", "2/3", 0.1701], ["P", "4f", "1/3", "2/3", 0.6027]], "relaxed_in": "r²SCAN", "starting_structure": "a measured one from the Crystallography Open Database"}, "values": {"host_band_gap_eV": 1.17, "stable_charges": [1, 0, -1, -2, -3], "transition_levels": [{"charges": "+1/0", "above_valence_band_eV": 0.27, "below_conduction_band_eV": 0.9}, {"charges": "0/-1", "above_valence_band_eV": 0.44, "below_conduction_band_eV": 0.74}, {"charges": "-1/-2", "above_valence_band_eV": 0.98, "below_conduction_band_eV": 0.2}, {"charges": "-2/-3", "above_valence_band_eV": 1.1, "below_conduction_band_eV": 0.07}]}, "ground_state": {"method": "r²SCAN", "program": "our DFT code", "energy_above_hull_meV_per_atom": 0, "magnetic_order": "none"}, "notes_on_the_results": {"notes": ["VASP then ran DD-RSH-CAM on six of the defect's structures and on the perfect cell, with the atoms held. Those are the states that were stable in r²SCAN or might become so, and the hybrid hasn't tested any other charge. The valence-band top is the perfect cell's highest level, moved by DD-RSH-CAM's own step from its k-point to the true top, and the gap of 1.2 eV is DD-RSH-CAM's by our DFT code. The step from the perfect cell's highest filled level to the valence-band top is 0.80 eV, by two DD-RSH-CAM runs in our DFT code on r²SCAN's structures: the perfect supercell at its one k-point, and the crystal's own cell on a k-mesh. Having only one k-point shifts that level, usually downwards through the exact exchange, and counting the step from it cancels that error. DD-RSH-CAM's share of exact exchange falls from 100% at short range to 10% at long range, which is the inverse of the crystal's electronic permittivity, and is half way between at 0.4 Å.", "As the Fermi level rises through the gap, the defect's charge goes from +1 to 0, then −1, then −2, then −3. (+1/0) lies 0.27 eV above the valence-band top and 0.90 eV below the conduction-band bottom. (0/−1) lies 0.44 eV above the valence-band top and 0.74 eV below the conduction-band bottom. (−1/−2) lies 0.98 eV above the valence-band top and 0.20 eV below the conduction-band bottom. (−2/−3) lies 1.10 eV above the valence-band top and 0.07 eV below the conduction-band bottom.", "At a charge of +1, its 3 nearest In (at first 2.62 Å away) move about 0.15 Å inwards, and its 3 nearest Ca (at first 2.95 Å away) move about 0.15 Å outwards. At a charge of 0, with one unpaired electron, its 3 nearest In (at first 2.62 Å away) move about 0.3 Å inwards, and its 3 nearest Ca (at first 2.95 Å away) move about 0.1 Å outwards. At a charge of −1, its 3 nearest In (at first 2.62 Å away) move about 0.4 Å inwards, and its 3 nearest Ca (at first 2.95 Å away) move about 0.05 Å outwards. At a charge of −2, with one unpaired electron and 48% of the atoms' spin on two In and one P, its 3 nearest In (at first 2.62 Å away) move about 0.5 Å inwards, and its 3 nearest Ca (at first 2.95 Å away) move by under 0.05 Å on average. At a charge of −3, its 3 nearest In (at first 2.62 Å away) move about 0.55 Å inwards, and its 3 nearest Ca (at first 2.95 Å away) move about 0.05 Å inwards.", "That near the conduction-band bottom, and at so high a charge, (−1/−2) and (−2/−3) may not lie in the gap at all, given the error of the correction for the cell's size.", "The charges 0 and −2 are stable by 0.08 eV at most, which is within this method's error, so they may not all be stable.", "The remaining notes are on the crystal's structure and ground state.", "At its size, the gap in r²SCAN is typically 20 to 40% too narrow, by our tests, and can be under half the real one."]}, "run_times": {"this_property": ["Our DFT code, r²SCAN DFPT permittivity and Born charges with their ground state (10 atoms, 128 k-points, further k-points of its own for the field's response): 34 s on 16 vCPUs (AMD EPYC).", "Our DFT code, RPA@r²SCAN dielectric matrix at one q-point with its ground state (10 atoms, 4 k-points, 1,035 empty bands, 150 eV screening cutoff): 17 s on 16 vCPUs (AMD EPYC).", "Our DFT code, DD-RSH-CAM single point (10 atoms, 98 k-points): 57 s on 16 vCPUs (AMD EPYC).", "Our DFT code, DD-RSH-CAM's screened stand-in single point with band energies (10 atoms, 98 k-points, bands at 3 k-points): 91 s on 16 vCPUs (AMD EPYC).", "Our DFT code, r²SCAN single point (10 atoms, 72 k-points): 11 s on 4 vCPUs (Intel Xeon Platinum 8488C).", "Our DFT code, HSE06 single point with band energies (10 atoms, 98 k-points, bands at 3 k-points): 84 s on 16 vCPUs (AMD EPYC).", "Our DFT code, r²SCAN single point with band energies (10 atoms, 98 k-points, bands at 4 k-points): 9 s on 4 vCPUs (AMD EPYC).", "Our DFT code, r²SCAN DFPT Γ-point phonons, permittivity and Born charges with their ground state (10 atoms, 128 k-points, further k-points of its own for the field's response): 95 s on 16 vCPUs (Intel Xeon).", "pydefect, finite-size charge corrections, 45 runs: 2 to 4 s each on 4 vCPUs, summing to 1.9 min.", "Our DFT code, DD-RSH-CAM single point of the perfect supercell for the step to the valence-band top (70 atoms, 1 k-point): 52 s on 16 vCPUs (Intel Xeon).", "Our DFT code, DD-RSH-CAM single point with band edges for the step to the valence-band top (10 atoms, 98 k-points): 29 s on 16 vCPUs (Intel Xeon).", "Its runs, timed or not, include those on the perfect crystal, and the semilocal search for the defect's structures."]}}